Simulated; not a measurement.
{"formula": "K2Cd2IrO6", "space_group": "C2/m", "property": "altermagnetism and spin splitting", "method": {"name": "r²SCAN", "program": "dft", "known_error": "Its classing of a given order agreed with a second analysis for all 137 antiferromagnets in our tests, so it is as sure as the calculated order and structure."}, "notes": ["These values belong to the calculated collinear order, which may well not be the real one, and another order would have others.", "In the calculated order, spins are opposed in all of the Ir–Ir pairs at 5.64 Å and in none at 5.81 Å. The real crystal's pattern can be another.", "The values leave out spin–orbit coupling.", "The remaining notes are on the crystal's structure and ground state.", "The magnetic orders were compared without spin–orbit coupling, which is strong on Ir, and can change which is lowest.", "r²SCAN can choose the wrong magnetic order, or give one to a crystal that really has none."], "caution": "The crystal's structure or ground state is in some doubt; see the notes after the results.", "values": {"is_altermagnet": false, "largest_spin_moment_within_a_sphere_μB": 1.11}, "structure": {"cell": {"a": 5.811, "b": 9.668, "c": 6.418, "beta": 108.76}, "sites": [["K", "4g", 0, 0.177, 0], ["Cd", "4h", 0, 0.3382, 0.5], ["Ir", "2c", 0, 0, 0.5], ["O", "4i", 0.2168, 0, 0.3212], ["O", "8j", 0.2012, 0.1442, 0.678]], "relaxed_in": "r²SCAN", "starting_structure": "a calculated one from the Alexandria database"}, "ground_state": {"method": "r²SCAN", "program": "dft", "energy_above_hull_meV_per_atom": 35, "magnetic_order": "antiferromagnetic"}, "notes_on_the_results": {"notes": ["It isn't an altermagnet, since a translation takes one spin's atoms to the other's, which makes the two spins' bands the same at every k-point. None of the orders that were searched is one.", "The remaining notes are on the crystal's structure and ground state.", "Without a U, the gap in r²SCAN of a compound with moments on an open d shell can be several times too narrow."]}}